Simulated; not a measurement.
{"material": "R-3m SrSn₂As₂(0001) on Cmcm CaAg(001)", "family": "joints between two conductors", "design": {"substrate": "CaAg", "film": "SrSn2As2", "fit": 1}, "method": "One abrupt interface between two stoichiometric slabs in vacuum, at 0 K, with the film strained to the substrate. Indices are on the axes of each space group's standard setting. Each crystal was relaxed beforehand in r²SCAN+rVV10 in VASP. The learned potential PET-MAD ranked its faces and endings, and with D3 chose the arrangement, and but for magnetic metals and some other magnets set the film's thinning and inner displacements and each slab's far face, which DFT holds as they are. r²SCAN+rVV10 in our DFT code (PAW, 480 eV, dipole correction) relaxed up to 6 Å on each side of the interface, and the same atoms of each slab alone, for up to three pairs of endings. The values are those of the pair with the highest work of separation less the cost of its two cuts, which is the potential's less what the bare slabs gain in DFT.", "check_against_measurements": {"summary": "The works were compared with published values for 30 pairs. The 6 pairs of solid elements, whose values rest on estimated surface energies, were 0.27 J/m² off (root mean square), but the 24 of a metal on a carbide, nitride or boride, mostly measured as liquid drops and then raised by 28% (the median by which the solid metals' calculated surface energies exceed their liquids' measured surface tensions), were 1.3 J/m² too high on average, and their differences hardly beat predicting none (1.15 against 1.26 J/m²). The work functions of 41 faces, nearly all of elements, were 0.31 eV off, and 0.11 eV too low on average. Works between other compounds, and the distance, are unchecked. About a fifth of the library was added after this comparison: most of its magnets, ordered alloys and semimetals, every crystal of over 24 atoms, and those with Pr, Nd or a noble gas.", "properties": {"work of separation": {"bar": "missed, with an error in a change of 1.18 J/m², against a bar of 0.45 and 1.44 for predicting no change", "least_change_taken_as_resolved": "1.45 J/m²"}, "contact potential": {"bar": "missed, with an error in a change of 0.41 eV, against a bar of 0.30 and 0.82 for predicting no change", "least_change_taken_as_resolved": "0.45 eV"}}}, "warnings": ["Nothing tests how far the two crystals would react in time, or whether this interface could be grown. Other faces, endings or oxygen contents can give very different values."], "caution": "Some of these results are doubtful; see the notes after them.", "substrate": {"formula": "CaAg", "space_group": "Cmcm", "lattice_lengths_A": [3.979, 11.276, 4.695], "face": "(001)", "cells_in_the_ending": 1, "outer_planes_before_relaxing": "CaAg, CaAg at 2.3 Å", "on_the_relaxed_bare_face": "each element's outermost atom lies at a depth of 0.0 Å for Ca and 0.1 Å for Ag", "bare_work_function_eV": 3.18}, "film": {"formula": "SrSn2As2", "space_group": "R-3m", "lattice_lengths_A": [4.23, 4.23, 26.685], "face": "(0001)", "cells_in_the_ending": 1, "outer_planes_before_relaxing": "Sn, As at 1.4 Å", "on_the_relaxed_bare_face": "each element's outermost atom lies at a depth of 0.0 Å for Sn, 1.4 Å for As and 3.3 Å for Sr", "note": "The lattice lengths are the unstrained crystal's, and the bare levels the strained film's.", "bare_work_function_eV": 3.85}, "fit": "7 cells of SrSn₂As₂(0001) on 5 of CaAg(001), with [5-4-10] along [010], in 112.2 Å² and 120 atoms; the film is strained by +2.6% and +0.8% in the plane and −1.7% along its normal", "values": {"work_of_separation_J_per_m2": 1.05, "shortest_distance_across_A": 2.73, "contact_potential_eV": 0.67}, "standard_errors": {"contact_potential_eV": 0.13}, "definitions": {"work_of_separation_J_per_m2": "The energy to part the interface into two relaxed slabs, with the film still strained.", "shortest_distance_across_A": "The shortest distance between an atom of the substrate and one of the film.", "contact_potential_eV": "The film's work function less the substrate's, on the bare faces that join.", "standard_errors": "Rough allowances for tied endings, a field in a slab, charge in r²SCAN's bands or a semimetal's gap on the k-mesh. They aren't statistical, and leave out the method's own error."}, "search": ["the learned potential PET-MAD, with D3's dispersion, relaxed 32 placings, and has a work of separation of 1.20 J/m² for this one", "CaAg ends, before relaxing and in one cell of its face, in CaAg, CaAg at 2.3 Å", "SrSn₂As₂ ends, before relaxing and in one cell of its face, in Sn, As at 1.4 Å"], "other_endings": [], "bonding": "shortest distance across 2.73 Å (Sn–Ag, the film's atom first); contacts within 1.17 times their covalent radii and 0.7 Å of both atoms' shortest: Sn–Ag 8.0 per nm² at 2.73–3.15 Å, As–Ca 1.8 per nm² at 3.12–3.22 Å, Sn–Ca 10.7 per nm² at 3.16–3.56 Å", "structure": {"cell_A": [[0.0, 11.276, 0.0], [-9.949, 5.638, 0.0], [0.0, 0.0, 40.32]], "symbols": "Ca Ag Ca Ag Ca Ag Ca Ag Ca Ag Ca Ag Ca Ag Ca Ag Ca Ag Ca Ag Ca Ag Ca Ag Ca Ag Ca Ag Ca Ag Ca Ag Ca Ag Ca Ag Ca Ag Ca Ag Ca Ag Ca Ag Ca Ag Ca Ag Ca Ag Sn As Sr As Sn Sn As Sr As Sn Sn As Sr As Sn Sn As Sr As Sn Sn As Sr As Sn Sn As Sr As Sn Sn As Sr As Sn Sn As Sr As Sn Sn As Sr As Sn Sn As Sr As Sn Sn As Sr As Sn Sn As Sr As Sn Sn As Sr As Sn Sn As Sr As Sn", "substrate_atoms": 50, "positions_from_the_learned_potential_A": [[-5.97, 4.1, 6.84], [-5.97, 12.2, 6.86], [-3.98, 12.88, 9.1], [-3.98, 4.78, 9.09], [-5.97, 4.04, 11.4], [-5.97, 12.1, 11.4], [-3.96, 12.85, 13.68], [-4.02, 4.79, 13.75], [-6.06, 4.24, 16.17], [-5.83, 12.35, 16.05], [-3.98, 9.74, 6.84], [-3.98, 6.56, 6.86], [-1.99, 7.25, 9.1], [-1.99, 10.42, 9.09], [-3.98, 9.68, 11.4], [-3.98, 6.46, 11.4], [-2.03, 7.27, 13.6], [-1.97, 10.44, 13.75], [-3.83, 9.94, 16.33], [-3.61, 6.53, 16.07], [-1.99, 4.1, 6.84], [-1.99, 12.2, 6.86], [-9.95, 7.25, 9.1], [-0.0, 4.78, 9.09], [-1.99, 4.04, 11.4], [-1.99, 12.1, 11.4], [-9.94, 7.31, 13.51], [-0.05, 4.84, 13.77], [-2.11, 3.82, 15.93], [-1.51, 12.12, 15.97], [-0.0, 9.74, 6.84], [-9.95, 12.2, 6.86], [-7.96, 12.88, 9.1], [-7.96, 4.78, 9.09], [-0.0, 9.68, 11.4], [-0.0, 6.46, 11.4], [-7.96, 12.86, 13.78], [-7.96, 4.78, 13.72], [-9.89, 15.17, 15.98], [-0.47, 6.47, 16.14], [-7.96, 9.74, 6.84], [-7.96, 6.56, 6.86], [-5.97, 7.25, 9.1], [-5.97, 10.42, 9.09], [-7.96, 9.68, 11.4], [-7.96, 6.46, 11.4], [-5.97, 7.28, 13.78], [-5.92, 10.48, 13.85], [-8.03, 9.96, 16.21], [-8.3, 6.61, 15.86], [-1.65, 8.34, 33.48], [-9.7, 12.37, 32.12], [-9.22, 14.8, 30.22], [-1.64, 8.36, 28.28], [-1.17, 10.78, 26.95], [-9.21, 14.82, 24.76], [-1.63, 8.37, 23.43], [-9.6, 12.39, 21.58], [-9.34, 14.75, 19.51], [-1.78, 8.29, 18.32], [-5.91, 9.15, 33.48], [-4.01, 7.54, 32.12], [-3.54, 9.96, 30.22], [-5.9, 9.17, 28.28], [-5.43, 11.58, 26.95], [-3.53, 9.98, 24.76], [-5.9, 9.17, 23.43], [-4.04, 7.65, 21.55], [-3.59, 10.05, 19.44], [-5.98, 7.72, 16.95], [-3.07, 12.37, 33.48], [-1.17, 10.76, 32.12], [-0.69, 1.91, 30.22], [-3.06, 12.39, 28.28], [-2.59, 3.53, 26.95], [-0.68, 1.93, 24.76], [-3.05, 12.4, 23.43], [-1.22, 10.76, 21.55], [-0.7, 1.96, 19.78], [-3.01, 12.49, 18.38], [-7.33, 13.18, 33.48], [-5.43, 11.57, 32.12], [-4.96, 13.99, 30.22], [-7.32, 13.19, 28.28], [-6.85, 4.33, 26.95], [-4.95, 14.01, 24.76], [-7.32, 13.2, 23.43], [-5.44, 11.59, 21.45], [-4.87, 14.0, 19.62], [-8.07, 13.03, 17.67], [-4.49, 5.12, 33.48], [-2.59, 3.51, 32.12], [-2.11, 5.94, 30.22], [-4.48, 5.14, 28.28], [-4.01, 7.56, 26.95], [-2.1, 5.96, 24.76], [-4.47, 5.15, 23.43], [-2.6, 3.53, 21.67], [-2.05, 6.03, 19.85], [-4.18, 5.06, 18.55], [-8.75, 5.93, 33.48], [-6.86, 4.32, 32.12], [-6.38, 6.74, 30.22], [-8.74, 5.95, 28.28], [-8.27, 8.36, 26.95], [-6.37, 6.76, 24.76], [-8.74, 5.95, 23.43], [-6.84, 4.31, 21.48], [-6.31, 6.65, 19.41], [-8.88, 5.96, 18.46], [-0.22, 4.32, 33.48], [-8.28, 8.35, 32.12], [-7.8, 10.77, 30.22], [-0.22, 4.34, 28.28], [-9.69, 12.39, 26.95], [-7.79, 10.79, 24.76], [-0.21, 4.34, 23.43], [-8.22, 8.4, 21.49], [-7.84, 10.83, 19.27], [-0.31, 4.4, 18.53]], "relaxed_positions_A": [[-5.97, 4.1, 6.84], [-5.97, 12.2, 6.86], [-3.98, 12.88, 9.1], [-3.98, 4.78, 9.09], [-5.97, 4.04, 11.4], [-5.97, 12.1, 11.4], [-3.95, 12.85, 13.68], [-4.01, 4.8, 13.75], [-6.04, 4.22, 16.13], [-5.83, 12.36, 16.07], [-3.98, 9.74, 6.84], [-3.98, 6.56, 6.86], [-1.99, 7.25, 9.1], [-1.99, 10.42, 9.09], [-3.98, 9.68, 11.4], [-3.98, 6.46, 11.4], [-2.02, 7.28, 13.6], [-1.99, 10.44, 13.76], [-3.86, 9.92, 16.37], [-3.59, 6.48, 16.08], [-1.99, 4.1, 6.84], [-1.99, 12.2, 6.86], [-9.95, 7.25, 9.1], [-0.0, 4.78, 9.09], [-1.99, 4.04, 11.4], [-1.99, 12.1, 11.4], [-9.95, 7.29, 13.51], [-0.02, 4.88, 13.78], [-2.06, 3.82, 15.92], [-1.56, 12.1, 15.98], [-0.0, 9.74, 6.84], [-9.95, 12.2, 6.86], [-7.96, 12.88, 9.1], [-7.96, 4.78, 9.09], [0.0, 9.68, 11.4], [0.0, 6.46, 11.4], [-7.94, 12.88, 13.78], [-7.96, 4.79, 13.73], [-9.9, 15.18, 15.99], [-0.46, 6.48, 16.16], [-7.96, 9.74, 6.84], [-7.96, 6.56, 6.86], [-5.97, 7.25, 9.1], [-5.97, 10.42, 9.09], [-7.96, 9.68, 11.4], [-7.96, 6.46, 11.4], [-5.97, 7.27, 13.81], [-5.89, 10.5, 13.86], [-8.0, 9.94, 16.23], [-8.32, 6.59, 15.88], [-1.65, 8.36, 33.55], [-9.7, 12.38, 32.19], [-9.22, 14.81, 30.29], [-1.64, 8.37, 28.35], [-1.17, 10.79, 27.02], [-9.21, 14.83, 24.83], [-1.63, 8.38, 23.5], [-9.61, 12.41, 21.59], [-9.34, 14.79, 19.56], [-1.75, 8.32, 18.35], [-5.91, 9.16, 33.55], [-4.02, 7.55, 32.19], [-3.54, 9.98, 30.29], [-5.9, 9.18, 28.35], [-5.43, 11.59, 27.02], [-3.53, 10.0, 24.83], [-5.9, 9.19, 23.5], [-4.02, 7.66, 21.59], [-3.63, 10.05, 19.48], [-5.97, 7.65, 17.0], [-3.07, 12.38, 33.55], [-1.17, 10.77, 32.19], [-0.7, 1.92, 30.29], [-3.06, 12.4, 28.35], [-2.59, 3.54, 27.02], [-0.69, 1.94, 24.83], [-3.06, 12.41, 23.5], [-1.23, 10.77, 21.55], [-0.69, 1.97, 19.81], [-2.99, 12.49, 18.42], [-7.33, 13.19, 33.55], [-5.44, 11.58, 32.19], [-4.96, 14.0, 30.29], [-7.32, 13.21, 28.35], [-6.85, 4.35, 27.02], [-4.95, 14.02, 24.83], [-7.32, 13.21, 23.5], [-5.44, 11.6, 21.49], [-4.87, 13.99, 19.67], [-8.1, 13.05, 17.7], [-4.49, 5.13, 33.55], [-2.59, 3.53, 32.19], [-2.12, 5.95, 30.29], [-4.48, 5.15, 28.35], [-4.01, 7.57, 27.02], [-2.11, 5.97, 24.83], [-4.48, 5.16, 23.5], [-2.6, 3.54, 21.67], [-2.08, 6.04, 19.87], [-4.23, 5.07, 18.59], [-8.75, 5.94, 33.55], [-6.86, 4.33, 32.19], [-6.38, 6.75, 30.29], [-8.75, 5.96, 28.35], [-8.27, 8.37, 27.02], [-6.37, 6.77, 24.83], [-8.74, 5.97, 23.5], [-6.84, 4.32, 21.49], [-6.26, 6.7, 19.54], [-8.84, 6.01, 18.49], [-0.23, 4.33, 33.55], [-8.28, 8.36, 32.19], [-7.8, 10.78, 30.29], [-0.22, 4.35, 28.35], [-9.7, 12.4, 27.02], [-7.79, 10.8, 24.83], [-0.21, 4.35, 23.5], [-8.21, 8.41, 21.52], [-7.83, 10.87, 19.32], [-0.3, 4.45, 18.56]], "largest_force_eV_per_A": 0.033}, "notes_on_the_results": {"warnings": ["SrSn₂As₂ has few states at its Fermi level, which its faces, strain or doping can therefore move, and it's calculated without spin–orbit coupling. On this k-mesh its slab shows a gap of 0.26 eV, within which that level is unsure, and the standard errors allow half of it.", "The joined cell has rearranged, moving an atom of Sn in SrSn₂As₂ by 2.0 Å, and another search could end elsewhere.", "The crystals have begun to react or mix, and the values include that. These atoms have lost at least half of their shortest bonds to their own crystal, and are bonded to the other: 1 Sn of SrSn₂As₂ (from As to Ag)."]}, "run_times": ["structure search with the learned potential PET-MAD and D3 (120 atoms): 171 s on 16 vCPUs (AMD EPYC).", "r²SCAN+rVV10 relaxation of a slab in our DFT code, 2 runs (70 to 120 atoms): 185 to 480 s each on 16 vCPUs (Intel Xeon).", "r²SCAN+rVV10 single point of a slab in our DFT code (120 atoms): 400 s on 60 vCPUs (Intel Xeon).", "r²SCAN+rVV10 relaxation of a slab in our DFT code (50 atoms): 138 s on 16 vCPUs (AMD EPYC).", "r²SCAN+rVV10 single point of a slab in our DFT code (50 atoms): 342 s on 16 vCPUs (AMD EPYC).", "r²SCAN+rVV10 single point of a slab in our DFT code (70 atoms): 342 s on 16 vCPUs (Intel Xeon)."]}